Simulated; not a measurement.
{"formula": "Ba3In2Ga2", "space_group": "C2/m", "property": "orbital make-up of the electronic states", "method": {"name": "r²SCAN, with Löwdin's projections of the states", "program": "our DFT code", "known_error": "In our tests on 61 crystals, our DFT code and VASP agreed within 0.05 eV on a centre and 1 point on a share nine times in ten, but another choice of orbitals often changes a share by 10 to 60% of itself, and typically moves a centre by 0.1 eV, or by 0.3 for an early metal's d and 0.7 for a metal's p."}, "notes": ["Our DFT code projects the states on free atoms' orbitals, made orthogonal by Löwdin's method, and our own script averages over energy, so counts and shares are approximate.", "A shell's centre is the mean energy of the middle 80% of its filled states, over all its element's atoms, and its marks are the means around their 10% and 90% points. Its count includes its share of the bonds, so a formally empty shell has one too.", "Energies are from the Fermi level, and states are counted down to −17 eV. A shell may have gaps between its marks, so its centre is a mean and needn't be a level. Weight in a distant band can pull a mark far out, and the centre too.", "Densities of states are of both spins, and are converged to about 5%, except beside narrow peaks and in dips. Those at the Fermi level are averaged over about 0.1 eV, so beside a steep edge they take in its tail.", "The rest of the states lies in shells that aren't named, such as most elements' outer s, or in no orbital, as between the atoms. Most metals' empty p shells aren't projected on, so their neighbours' counts and shares take in part of that weight.", "The empty d shell of Ba is projected on for the shares, and not for the counts.", "The d shell of Ba is wide enough to take in part of the neighbours' states, so its weight at the Fermi level can be too high.", "These states are calculated without spin–orbit coupling, which would split Ba 5p and In 5p."], "values": {"filled_shells": {"Ba 5p": {"electrons_per_atom": 6.0, "centre_eV": -14.06, "lower_mark_eV": -14.4, "upper_mark_eV": -13.9}, "In 5s": {"electrons_per_atom": 1.5, "centre_eV": -5.04, "lower_mark_eV": -6.5, "upper_mark_eV": -2.8}, "In 5p": {"electrons_per_atom": 2.7, "centre_eV": -1.26, "lower_mark_eV": -5.9, "upper_mark_eV": -0.3}, "Ga 4s": {"electrons_per_atom": 1.2, "centre_eV": -6.17, "lower_mark_eV": -7.9, "upper_mark_eV": -3.0}, "Ga 4p": {"electrons_per_atom": 2.6, "centre_eV": -2.05, "lower_mark_eV": -7.1, "upper_mark_eV": -0.4}}, "states_at_the_fermi_level_per_eV_per_atom": 0.53, "mean_states_per_eV_per_atom_in_ranges_from_the_fermi_level": {"−1.5 to 0 eV": 0.76, "−0.3 to 0 eV": 0.5, "0 to 0.3 eV": 0.58, "0 to 1.5 eV": 0.7}, "shares_at_the_fermi_level_percent": {"Ba 5d": 40, "In 5p": 33, "Ga 4p": 20, "In 5s": 1, "Ga 4s": 1, "the rest": 5}, "states_at_the_fermi_level_per_eV_per_atom_of_its_element": {"Ba 5d": 0.5, "In 5s": 0.025, "In 5p": 0.61, "Ga 4s": 0.01, "Ga 4p": 0.37}}, "structure": {"cell": {"a": 13.148, "b": 4.461, "c": 9.397, "beta": 116.37}, "sites": [["Ba", "2a", 0, 0, 0], ["Ba", "4i", 0.1956, 0, 0.6492], ["In", "4i", 0.4873, 0, 0.6693], ["Ga", "4i", 0.297, 0, 0.0622]], "relaxed_in": "r²SCAN", "starting_structure": "a calculated one from the Alexandria database"}, "ground_state": {"method": "r²SCAN", "program": "our DFT code", "energy_above_hull_meV_per_atom": 36, "magnetic_order": "none"}, "notes_on_the_results": {"notes": ["Within 1.5 eV of the Fermi level the density of states, per eV and atom and averaged over about 0.1 eV, is highest (1.24) at −0.80 eV. It stays above half of that from −1.08 to −0.28 eV. Within 1.5 eV of the Fermi level it is lowest (0.40) at the upper end of that range."]}, "run_times": {"this_property": ["Our DFT code, r²SCAN single point with density of states, 2 runs (7 atoms, 9×9×9 k-mesh, 17×17×17 k-mesh for the density of states): 1.9 to 2.0 min each on 16 vCPUs (AMD EPYC).", "Of these, the runs added for the analysis of the shells (methods run: r²SCAN) used 33 vCPU-minutes.", "Of these, the runs added for the analysis of the Fermi level (methods run: r²SCAN) used 31 vCPU-minutes.", "A calculation may also rest on runs that weren't added for it."]}}